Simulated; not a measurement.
{"formula": "C8H5N4NaO4", "space_group": "P-1", "property": "refractive index and optical absorption", "method": {"name": "r²SCAN+rVV10 by independent particles, moved to HSE06's gap, without excitons, local fields, phonons or spin–orbit coupling", "program": "dft", "known_error": "In our tests on 54 crystals with direct gaps over 1.2 eV, it missed the refractive index measured below the gap by 3% on average, while Abbe numbers were about a quarter too high, and absorption near the edge was often only half the measured."}, "notes": ["Local fields would lower the index and the absorption most for light polarised perpendicular to its layers. In our tests on four layered semiconductors, that index less the one within the layers was 0.2 to 0.6 too high, so a large birefringence may be half the real one, and a small one many times too small or of the wrong sign.", "The onsets share the error of HSE06's gap. In our tests on 150 semiconductors to which it gave 1 to 4 eV, HSE06 missed the measured gap by 0.3 eV on average, and was up to about 1 eV too narrow in ionic ones.", "Coordinates of k are in the reciprocal axes of the conventional cell.", "The remaining notes are on the crystal's structure and ground state.", "The gap in r²SCAN+rVV10 is typically 20 to 30% too narrow, by our tests."], "structure": {"cell": {"a": 3.554, "b": 10.099, "c": 14.516, "alpha": 108.26, "beta": 96.14, "gamma": 91.29}, "sites": [["Na", "1a", 0, 0, 0], ["Na", "1b", 0, 0, 0.5], ["C", "2i", 0.0439, 0.4638, 0.2263], ["C", "2i", 0.0668, 0.727, 0.2834], ["C", "2i", 0.1079, 0.5776, 0.7021], ["C", "2i", 0.1357, 0.3588, 0.1329], ["C", "2i", 0.1321, 0.5958, 0.2196], ["C", "2i", 0.1934, 0.7192, 0.713], ["C", "2i", 0.2023, 0.4787, 0.6161], ["C", "2i", 0.2844, 0.5776, 0.1283], ["O", "2i", 0.0823, 0.2328, 0.1076], ["O", "2i", 0.394, 0.6663, 0.0935], ["O", "2i", 0.4705, 0.0512, 0.9034], ["O", "2i", 0.4877, 0.1198, 0.4544], ["N", "2i", 0.0025, 0.8354, 0.3346], ["N", "2i", 0.2862, 0.4345, 0.0806], ["N", "2i", 0.2801, 0.8332, 0.7192], ["N", "2i", 0.2882, 0.3974, 0.5468], ["H", "2i", 0.385, 0.3914, 0.014], ["H", "2i", 0.4207, -0.0166, 0.8382], ["H", "2i", 0.487, 0.8602, 0.1078], ["H", "2i", 0.4997, 0.1049, 0.3856], ["H", "2i", 0.5463, 0.7808, 0.5182]], "relaxed_in": "r²SCAN+rVV10", "starting_structure": "a measured one from the Crystallography Open Database"}, "values": {"refractive_index_at_long_wavelengths": 1.85, "electronic_permittivity": 3.44, "refractive_index_at_589_nm": 2.12, "refractive_index_at_589_nm_by_polarisation": {"at 34° from a": 1.56, "at 52° from b": 1.96, "at 41° from b": 2.69}, "birefringence_at_long_wavelengths": 0.644, "birefringence_at_589_nm": 1.125, "abbe_number": null, "onset_of_direct_absorption_at_1_per_μm_eV": 2.45, "onset_above_band_gap_eV": 0.01, "onset_of_direct_absorption_at_10_per_μm_eV": 2.45, "direct_absorption_at_589_nm_per_μm": 0, "efficiency_of_an_ideal_solar_cell_0.5_μm_thick_by_direct_absorption_percent": 11.1}, "ground_state": {"method": "r²SCAN+rVV10", "program": "dft", "energy_above_hull_meV_per_atom": 246, "magnetic_order": "none"}, "notes_on_the_results": {"notes": ["Every transition is moved up by 0.64 eV, which makes the least direct gap 2.45 eV, as in HSE06. That is also its band gap, to within 0.02 eV.", "The transition across r²SCAN+rVV10's least direct gap, at a point near k = (0.02, 0.42, −0.67), is weak: its Kane energy 2|p|²/m is 0.39 eV, as a mean over polarisations. The first transition at that point whose mean Kane energy is 1 eV or more lies 2.08 eV higher. But absorption is strong just above that gap, so the transition across the least direct gap doesn't describe the edge.", "Some polarisation reaches 1 per μm at 2.45 eV, and each has done so by 3.96 eV. But they don't all reach it at once until 4.34 eV.", "Up to 9 eV, the mean ε₂, smoothed, has 6 peaks, of which the lowest in energy and the most prominent are 4.1 at 2.6 eV, 2.2 at 4.7 eV, 2.7 at 5.4 eV and 2.6 at 6.1 eV.", "The mean index rises by 0.3365 from 656 to 486 nm, for an Abbe number of 3.3, which doesn't count, since the crystal absorbs at or near those wavelengths.", "Sunlight (AM1.5G) offers 7.1 mA/cm² above the band gap of 2.43 eV, of which a film 500 nm thick on a mirror, with no reflection at its front, absorbs 5.7. With only the radiative loss of a perfect absorber with that gap, a film's efficiency would be 11.1%.", "The remaining notes are on the crystal's structure and ground state.", "Its volume ends 6% smaller than in the measured structure from which it began. The calculation leaves out thermal and zero-point expansion."]}, "run_times": {"this_property": ["HSE06 single point with band energies (44 atoms, 24 k-points, bands at 7 k-points): 42 s on 32 vCPUs (AMD EPYC).", "r²SCAN+rVV10 single point with independent-particle optics, 2 runs (44 atoms, 42 k-points): 30 s (1 k-point for the optics, 59 empty bands) and 5.6 min (114 empty bands) on 16 vCPUs (AMD EPYC).", "Together these used 2.0 vCPU-hours."]}}